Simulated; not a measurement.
{"formula": "BaRu2O6", "space_group": "Pbam", "property": "lattice thermal conductivity", "of": {"temperature_K": 300}, "method": {"name": "harmonic phonons by finite displacements in r²SCAN", "program": "Our DFT code for the forces and phonopy 4.13 for the interpolation, with our own scripts for the force constants and sums", "known_error": "In our tests of r²SCAN, 11 of 136 crystals with a measured structure had an imaginary mode, and in 7 crystals whose lowest mode was at 20i to 73i cm⁻¹, VASP's lay within 9 cm⁻¹ of it."}, "notes": ["Wavevectors q are in the reciprocal axes of the conventional cell.", "The remaining notes are on the crystal's structure and ground state.", "r²SCAN can choose the wrong magnetic order, or give one to a crystal that really has none."], "caution": "The crystal's structure or ground state is in some doubt; see the notes after the results.", "structure": {"cell": {"a": 6.037, "b": 10.097, "c": 3.815}, "sites": [["Ba", "2a", 0, 0, 0], ["Ru", "4h", 0.0758, 0.3549, 0.5], ["O", "4g", 0.0846, 0.3519, 0], ["O", "4h", 0.1177, 0.7973, 0.5], ["O", "4h", 0.1935, 0.5357, 0.5]], "relaxed_in": "r²SCAN", "starting_structure": "a calculated one from the Open Quantum Materials Database"}, "values": {"conductivity_W_per_m_K": null}, "ground_state": {"method": "r²SCAN", "program": "our DFT code", "energy_above_hull_meV_per_atom": 62, "magnetic_order": "antiferromagnetic"}, "notes_on_the_results": {"notes": ["No conductivity was calculated, since the Boltzmann equation needs every phonon to be real.", "There are imaginary modes at 3 of the 8 wavevectors that were calculated. The lowest calculated mode is 42i cm⁻¹ at q = (1/2, 0, 1/2). It has 65% of its kinetic energy on Ba and 35% on O. So the crystal would distort at 0 K, unless zero-point motion prevents it. Heat can make such a structure stable, which harmonic phonons can't show.", "The remaining notes are on the crystal's structure and ground state.", "The crystal lies 62 meV per atom above another structure of this formula, one built by analogy with a form of SrRu₂O₆, in space group P-31m.", "Without a U, the gap in r²SCAN of a compound with moments on an open d shell can be several times too narrow.", "The ground state leaves out spin–orbit coupling, which is strong on Ru, and can change or remove the moments, and with them the order and any gap."]}, "run_times": {"this_property": ["Our DFT code, r²SCAN single point, 82 runs (spin-polarised): from 47 s (36 atoms, 120 k-points) to 4.9 min (72 atoms, 60 k-points) on 16 vCPUs (AMD EPYC), summing to 4.1 h.", "Our DFT code, PBEsol+U single point (36 atoms, 24 k-points, spin-polarised): 34 s on 4 vCPUs (AMD EPYC).", "Our DFT code, PBEsol+U single point, 2 runs (36 atoms, spin-polarised): 21 s (96 k-points) and 24 s (80 k-points) on 16 vCPUs (AMD EPYC).", "Our DFT code, PBEsol+U relaxation (36 atoms, 54 k-points, spin-polarised, 6 steps): 27 s on 16 vCPUs (AMD EPYC).", "Our DFT code, PBEsol+U single point with band energies, 2 runs (36 atoms, 80 k-points, spin-polarised): 25 s (bands at 16 k-points) and 50 s (bands at 73 k-points) on 16 vCPUs (AMD EPYC).", "Our DFT code, PBEsol+U DFPT permittivity and Born charges with their ground state (36 atoms, 80 k-points, further k-points of its own for the field's response, spin-polarised): 3.6 min on 16 vCPUs (AMD EPYC).", "phonopy, phonon spectrum and thermal properties from given force constants (18 atoms): 4 s on 4 vCPUs (AMD EPYC).", "phonopy, phonon density of states from given force constants (18 atoms): 2 s on 4 vCPUs (AMD EPYC).", "Together these used 68 vCPU-hours."]}}